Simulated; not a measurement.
{"formula": "LiCe2HO3", "space_group": "Immm", "property": "electronic permittivity and Born charges", "method": {"name": "HSE06 perturbation theory, with the ions held, on the structure from r²SCAN, in its magnetic order and averaged over that order's domains", "program": "dft", "known_error": "In our tests of HSE06 on 15 magnetic insulators, beside four in which it gave no value or didn't finish, the electronic permittivity was typically 6% from the measured one, and no crystal's mean error was much over 10%, except in two compounds of Eu, whose values were 20 and 51% too high, but no tested crystal was molecular or hydrogen-bonded."}, "notes": ["The indices and the reflectance, at normal incidence, hold well below the gap and above the vibrations, and the polarisability is by Clausius and Mossotti's relation. A single permittivity is a mean over directions, and the single index and the reflectance follow from the mean electronic permittivity. The principal indices are listed lowest first, and the birefringence is their spread.", "Tensors have x along a and y in the plane of a and b, and a Born tensor is that of the atom at its site's listed position, with a row for each direction of the field. An element's sites are numbered in the structure's order.", "The structure's stability wasn't tested in HSE06.", "The remaining notes are on the crystal's structure and ground state.", "r²SCAN leaves the 4f electron of trivalent Ce at the Fermi level, which can make an insulator a metal. A partly filled 4f shell has several states in r²SCAN, and a calculation can end in one that is up to 0.1 eV per atom above the lowest.", "Beside the open 4f shell of trivalent Ce, Eu or Yb, the gap in r²SCAN usually opens at the 4f levels, and was 4 to 8 times too narrow in our tests on five oxides.", "r²SCAN can choose the wrong magnetic order, or give one to a crystal that really has none."], "caution": "Some of these results are doubtful; see the notes after them.", "structure": {"cell": {"a": 3.505, "b": 3.734, "c": 12.737}, "sites": [["Li", "2a", 0, 0, 0], ["Ce", "4i", 0, 0, 0.363], ["O", "2d", 0.5, 0, 0.5], ["O", "4i", 0, 0, 0.1771], ["H", "2b", 0, 0.5, 0.5]], "relaxed_in": "r²SCAN", "starting_structure": "a calculated one from the Materials Project"}, "values": {"electronic_permittivity": 5.33, "refractive_index": 2.31, "principal_refractive_indices": [2.193, 2.287, 2.44], "birefringence": 0.247, "reflectance_below_the_gap": 0.156, "electronic_polarisability_Å3_per_formula_unit": 11.8, "electronic_permittivity_tensor": [[5.95, 0, 0], [0, 4.81, 0], [0, 0, 5.23]], "born_charges_e": [{"site": "Li", "mean": 0.9, "tensor": [[0.85, 0, 0], [0, 0.86, 0], [0, 0, 0.99]]}, {"site": "Ce", "mean": 4.38, "tensor": [[4.86, 0, 0], [0, 3.83, 0], [0, 0, 4.46]]}, {"site": "O1", "mean": -2.88, "tensor": [[-3.82, 0, 0], [0, -1.92, 0], [0, 0, -2.91]]}, {"site": "O2", "mean": -2.9, "tensor": [[-3.03, 0, 0], [0, -2.76, 0], [0, 0, -2.92]]}, {"site": "H", "mean": -0.97, "tensor": [[-0.68, 0, 0], [0, -1.07, 0], [0, 0, -1.17]]}]}, "ground_state": {"method": "r²SCAN", "program": "dft", "energy_above_hull_meV_per_atom": 1, "magnetic_order": "ferromagnetic", "kind_of_order_is_decided_in_this_method": false}, "notes_on_the_results": {"notes": ["Where the gap without exact exchange is narrow or closed, as it is here, HSE06's electronic permittivity can be far off.", "The remaining notes are on the crystal's structure and ground state.", "The magnetic order is undecided, since the lowest states are too close to rank with confidence.", "A distortion to a lower symmetry shifts atoms by up to 0.06 Å, which is averaged out in the structure that is given."]}, "run_times": {"this_property": ["HSE06 single point (14 atoms, 60 k-points, spin-polarised): 30 min on 16 vCPUs (AMD EPYC).", "HSE06 DFPT permittivity and Born charges with their ground state (14 atoms, 60 k-points, spin-polarised): 6.7 h on 32 vCPUs (AMD EPYC).", "Together these used 222 vCPU-hours."]}}